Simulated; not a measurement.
{"formula": "FePS", "space_group": "P2_1/c", "property": "point defect", "of": {"defect": "interstitial H"}, "method": {"name": "DD-RSH-CAM supercell at one k-point, with the atoms held where r²SCAN left them after a search in PBEsol, and corrected for its size", "program": "VASP 6.6.1, with our DFT code for the band gap and the permittivities, and pydefect 0.10.1 for the correction", "known_error": "This sort of defect wasn't checked systematically, but donors' levels deeper than 0.1 eV were 0.4 eV from measured ones on average, and anion vacancies' 0.2 eV."}, "notes": ["Charges from +1 to −1 were calculated, in a supercell of 72 atoms whose images lie 10.5 Å apart. There, at one mean-value k-point, away from Γ, VASP relaxed 14 defect structures with PBEsol, and then, with r²SCAN, the best at each charge that the defect held. A relaxation stops, often at its first step in the second functional, once it is predicted to gain under 4 meV more in the first or 8 meV in the second, and that gain is counted. One that runs out of steps may have up to 50 meV left. The size correction (after Kumagai and Oba) uses a static permittivity of 27 to 31 by axis.", "VASP then ran DD-RSH-CAM on three of the defect's structures and on the perfect cell, with the atoms held. Those are the states that were stable in r²SCAN or might become so, and the hybrid hasn't tested any other charge. The valence-band top is the perfect cell's highest level, moved by r²SCAN's step from its k-point to the true top, and the gap of 0.7 eV is DD-RSH-CAM's by our DFT code. DD-RSH-CAM's share of exact exchange falls from 100% at short range to 5% at long range, which is the inverse of the crystal's electronic permittivity, and is half way between at 0.3 Å. Where a band edge is made of d levels whose shell isn't full, DD-RSH-CAM's gap can be far too wide: by 1 to 3 eV in the monoxides from MnO to NiO (Liu et al., 2020, J. Phys.: Condens. Matter 32, 015502). In our tests it is 0.7 eV too wide in TiO₂, whose shell is empty, and in LiCoO₂, whose cobalt has no moment, it is 6.5 eV where HSE06 gives 4.2.", "This method has missed carriers that trap themselves on low-spin Co in its oxides, so it may miss one on Fe here, and a level near a band edge may in truth be deeper.", "Only its likeliest places were calculated, so a lower one may have been missed. Only the nearest neighbours are listed, so longer bonds may be left out."], "caution": "Some of these results are doubtful; see the notes after them.", "structure": {"cell": {"a": 5.5, "b": 5.489, "c": 5.544, "beta": 111.11}, "sites": [["Fe", "4e", 0.2235, 0.0008, 0.2075], ["P", "4e", 0.3524, 0.6264, 0.1266], ["S", "4e", 0.1596, 0.1255, 0.8162]], "relaxed_in": "r²SCAN", "starting_structure": "a calculated one from the Materials Project"}, "values": {"host_band_gap_eV": 0.67}, "ground_state": {"method": "r²SCAN", "program": "our DFT code", "energy_above_hull_meV_per_atom": 37, "magnetic_order": "none"}, "notes_on_the_results": {"notes": ["In a hybrid, at least one of this crystal's defects came out stable throughout the gap with its spin spread over many atoms. So the host's own atoms probably take moments in any cell that has spin, which then lies far too low beside those that were run without it. No charge or level here is settled.", "As the Fermi level rises through the gap, the defect's charge seems to go from +1 to −1. (+1/−1) isn't settled, and came out 0.58 eV above the valence-band top and 0.08 eV below the conduction-band bottom. It takes more than one electron at once, but there the charge 0 lies 0.05 eV higher by a hydrogen-like estimate, so near that a negative U isn't shown.", "Counting from the valence-band top, the study from r²SCAN's energies, in HSE06's gap of 1.2 eV, has (+1/0) at 1.09 eV. That puts (+1/0) 0.10 eV below HSE06's conduction-band bottom.", "At a charge of +1, it has 1 Fe at 1.49 Å and 1 P at 1.66 Å. At a charge of −1, it has 1 Fe at 1.48 Å and 1 P at 1.60 Å.", "In DD-RSH-CAM some of the charge is in a band at a charge of 0, so that state is left out.", "These further numbers aren't settled. A state at a charge of 0 isn't counted, since some of the charge is in a band. If it is counted, then by DD-RSH-CAM's own states, at +1, 0 and −1, the charge is 0 throughout the gap. The energy of so spread an electron depends on the cell. At its one k-point, the perfect crystal's lowest empty level lies 0.33 eV above the conduction-band bottom, and the electron gains up to 0.10 eV by exchange with itself.", "The remaining notes are on the crystal's structure and ground state.", "The crystal lies 37 meV per atom above another structure of this formula, one from our own calculations in space group P2_1/c too but with its atoms arranged differently.", "At its size, the gap in r²SCAN is typically 20 to 40% too narrow, by our tests, and can be under half the real one."]}, "run_times": {"this_property": ["Our DFT code, r²SCAN DFPT permittivity and Born charges with their ground state (12 atoms, 150 k-points, further k-points of its own for the field's response): 20 s on 16 vCPUs (AMD EPYC).", "Our DFT code, RPA@r²SCAN dielectric matrix at one q-point with its ground state (12 atoms, 4 k-points, 651 empty bands, 150 eV screening cutoff): 10 s on 16 vCPUs (AMD EPYC).", "Our DFT code, DD-RSH-CAM single point, 2 runs (12 atoms, 96 k-points): 83 to 84 s each on 16 vCPUs (AMD EPYC).", "Our DFT code, DD-RSH-CAM's screened stand-in single point with band energies (12 atoms, 96 k-points, bands at 4 k-points): 1.9 min on 16 vCPUs (AMD EPYC).", "Our DFT code, r²SCAN single point (12 atoms, 72 k-points): 7 s on 4 vCPUs (AMD EPYC).", "Our DFT code, HSE06 single point with band energies (12 atoms, 96 k-points, bands at 4 k-points): 2.2 min on 16 vCPUs (AMD EPYC).", "Our DFT code, r²SCAN single point with band energies (12 atoms, 144 k-points, bands at 4 k-points): 12 s on 4 vCPUs (AMD EPYC).", "Our DFT code, r²SCAN DFPT Γ-point phonons, permittivity and Born charges with their ground state (12 atoms, 150 k-points, further k-points of its own for the field's response): 37 s on 16 vCPUs (AMD EPYC).", "pydefect, finite-size charge corrections, 16 runs: 2 to 3 s each on 4 vCPUs (AMD EPYC), summing to 36 s.", "Its runs, timed or not, include those on the perfect crystal, and the semilocal search for the defect's structures."]}}